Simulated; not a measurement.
{"what": "The passage of one Li atom through monolayer 1H-TaS₂ with one Ta vacancy.", "series": ["Metals through monolayer 1H-TaS₂ with one Ta vacancy (the metal changes)", "Li through openings in monolayer 1H-TaS₂ (the opening changes)", "Li through sheets with one metal vacancy (the sheet changes)"], "method": "Plane-wave PAW DFT in our DFT code, with a smooth cutoff about 330 eV, Gaussian smearing of 0.1 eV, a dipole correction and a search for lower electronic states at each minimum and top. Structures, and every value that names no other method, are from rev-vdW-DF2 on a shifted 2×2 k-mesh, at its own lattice constant. The values of r²SCAN+rVV10, RPBE are single points at those structures, and not their own minima or saddles. RPBE has no dispersion. In our tests r²SCAN+rVV10 made cells of this sheet magnetic with no guest, which is probably false and makes that method's values noisy. Each value under energies includes the change that rev-vdW-DF2 gave on a shifted 4×4 k-mesh. The periodic cell is neutral, with one guest, and the sheet free-standing, with no substrate, metal film or field. Energies are static, with no zero-point or thermal terms, and with collinear spin and no spin–orbit coupling.", "search": "The learned potential PET-MAD-S 1.6 proposed the structures: it dropped the atom on up to ten spots of each face (or of one, where they're alike) and put it at 16 random places in the sheet, all within 2.5 Å of the defect's middle, and relaxed 5 ways through, of which 2 had their minima relaxed in DFT. The minima and tops given here were then relaxed in rev-vdW-DF2, with every atom free and the cell fixed, the tops by a climbing elastic band. The atom was also dropped into the widest channel in rev-vdW-DF2 itself. The path is the lowest over all those hops, which may be joined through copies by symmetry. Hops that looked far lower than the highest weren't climbed. No path was tried on which the atom stays behind in place of one of the sheet's, so a lower route may exist.", "lab_check": "The barriers are unchecked, as we found no measured one for a metal's passage through a known opening. Against related measurements, mostly on supported sheets or bulk crystals, r²SCAN+rVV10 missed two of our marks. Taking a top under the free atom's energy plus 0.3 eV as passable, it gave 4 of 5 reported outcomes (3 of them inferred with DFT's help), but not the only one that was blocked, Au at bilayer silica. For K on graphene it gave a binding 46% (0.46 eV) stronger, and a height just over 7% lower, than those on graphite, against marks of 25% and 7%. It met our marks on 6 bond lengths in graphene's holes (1.2% off on average; 4 are EXAFS fits of N-doped carbon powders) and on adatoms' sites and magnetism (5 of 6 right, but not Co's site).", "known_errors": "The search can miss a lower path or minimum. A second one, with other random starts and twice the effort, moved 5 of 58 random cases' barriers by over 0.1 eV: one down by 0.4 eV (53%), and four up by 8 to 14%. Another learned potential led DFT to a barrier over 0.1 eV lower in 2 of 27 (by 4 to 5%), and to such a deeper minimum in 1 of 28 (by 7% of its binding). Cells about twice as large moved 10 barriers by 0.05 eV on average (1.5% of their mean, but 45% of the smallest), and their binding energies by up to 7%, though the cases that depend most on the k-mesh weren't among them. In 4 cases VASP, on the same structures, differed by up to 0.02 eV in the barrier (at most 8%) and up to 0.13 eV in the binding energy (29% of that one).", "definitions": "A minimum counts if the guest has pulled none of the sheet's atoms from its place and lies within 3.3 Å of the defect's axis, or else only where no other was found. A landing is the lowest such one that an atom dropped from that side relaxed into, which can lie within the sheet, or at which the proposed paths stopped at over 2.1 Å from the middle on that side, if the way from there has the same top. A barrier is the path's top over that landing, so it leaves out the energy to get away again afterwards. The binding energy is the free atom's and the empty sheet's, less that of the deepest minimum that counts, which needn't lie on the path. A height is over the sheet's middle plane, as that lies about the atom. The solid metal is bcc Li.", "empty_sheet": {"cell": "S32Ta15", "unstrained_lattice_constant_A": 3.325, "faces_are_alike": true, "widest_straight_channel_radius_to_the_nuclei_A": 1.86, "cell_moment_muB": {"rev-vdW-DF2": 0.0, "r²SCAN+rVV10": 0.96, "RPBE": 0.0}, "work_function_of_the_upper_face_eV": 5.86, "about": "This is the lowest form that was found from starts near the plain cut. One whose atoms have hopped to other sites could be lower.", "largest_move_as_the_opening_relaxed_A": 0.86}, "free_atom_moment_muB": {"rev-vdW-DF2": 1.0, "r²SCAN+rVV10": 1.0, "RPBE": 1.0}, "outcome": "A trap lies on the path, out of which the atom has to climb about 0.6 eV in rev-vdW-DF2, more than the barrier from above.", "energies": {"barrier_from_above_eV": {"rev-vdW-DF2": 0.26, "r²SCAN+rVV10": 0.3, "RPBE": 0.29}, "binding_energy_eV": {"rev-vdW-DF2": 4.03, "r²SCAN+rVV10": 4.19, "RPBE": 3.96}, "top_over_the_free_atom_eV": {"rev-vdW-DF2": -3.42, "r²SCAN+rVV10": -3.62, "RPBE": -3.26}, "top_over_the_deepest_minimum_eV": {"rev-vdW-DF2": 0.61, "r²SCAN+rVV10": 0.57, "RPBE": 0.7}, "deepest_minimum_over_the_solid_metal_eV": {"rev-vdW-DF2": -2.46}, "top_over_the_solid_metal_eV": {"rev-vdW-DF2": -1.86}, "deepest_minimum_over_an_adatom_on_the_perfect_sheet_eV": {"rev-vdW-DF2": -0.44, "r²SCAN+rVV10": -0.67, "RPBE": -0.69}, "top_over_an_adatom_on_the_perfect_sheet_eV": {"rev-vdW-DF2": 0.17, "r²SCAN+rVV10": -0.1, "RPBE": 0.0}}, "agreement": {"barrier_from_above": "The 3 functionals span 0.04 eV (15% of rev-vdW-DF2's value), and agree on the sign.", "binding_energy": "The 3 functionals span 0.23 eV (6% of rev-vdW-DF2's value), and agree on the sign.", "top_over_the_free_atom": "The 3 functionals span 0.36 eV (11% of rev-vdW-DF2's value), and agree on the sign."}, "landing_from_above": {"height_A": 2.46, "nearest_neighbours_A": {"S": [2.29, 2.3, 2.45]}, "guest_hirshfeld_moment_muB": 0.0, "guest_bader_charge_e": 0.88, "sheet_bonds_opened": ["S–S from 2.12 to 3.38 Å"], "largest_move_of_a_sheet_atom_A": 1.11, "cell_moment_muB": {"rev-vdW-DF2": 0.0, "r²SCAN+rVV10": 0.09, "RPBE": 0.0}, "work_function_of_the_upper_face_eV": 5.52}, "deepest_minimum": {"height_A": 0.0, "nearest_neighbours_A": {"S": [2.6, 2.6, 2.61, 2.61, 2.62, 2.62], "Ta": [3.25, 3.25, 3.26, 3.26, 3.28, 3.28]}, "guest_hirshfeld_moment_muB": 0.0, "guest_bader_charge_e": 0.87, "sheet_bonds_opened": ["S–S from 2.12 to 3.30 Å", "S–S from 2.13 to 3.29 Å"], "largest_move_of_a_sheet_atom_A": 0.98, "cell_moment_muB": {"rev-vdW-DF2": 0.0, "r²SCAN+rVV10": 0.58, "RPBE": 0.0}, "work_function_of_the_upper_face_eV": 6.18}, "top_of_the_path": {"height_A": 2.43, "nearest_neighbours_A": {"S": [2.29, 2.29, 2.37]}, "guest_hirshfeld_moment_muB": 0.01, "guest_bader_charge_e": 0.88, "sheet_bonds_opened": ["S–S from 2.12 to 3.39 Å"], "largest_move_of_a_sheet_atom_A": 0.82, "cell_moment_muB": {"rev-vdW-DF2": 0.46, "r²SCAN+rVV10": 0.93, "RPBE": 0.54}, "work_function_of_the_upper_face_eV": 6.02, "energy_of_bending_the_sheet_alone_eV": 0.63}, "path": {"about": "From above to below, in rev-vdW-DF2, without the finer mesh. Energies count from the landing from above, and the images' include the smearing's entropy.", "steps": [{"minimum_eV": 0.0, "height_A": 2.46, "nearest_neighbours_A": {"S": [2.29, 2.3, 2.45]}}, {"hop": "a copy of another by symmetry", "top_eV": 0.26, "images_height_A": [2.46, 2.44, 2.43, 2.42, 2.09, 1.55, 0.87, 0.4, -0.0], "images_eV": [0.01, 0.03, 0.28, 0.03, -0.12, -0.12, -0.21, -0.32, -0.36], "images_cell_moment_muB": [0, 0, 0, 0, 0, 0, 0, 0, 0]}, {"minimum_eV": -0.36, "height_A": 0.0, "nearest_neighbours_A": {"S": [2.6, 2.6, 2.61, 2.61, 2.62, 2.62], "Ta": [3.25, 3.25, 3.26, 3.26, 3.28, 3.28]}}, {"hop": "climbed", "top_eV": 0.26, "images_height_A": [0.0, -0.4, -0.87, -1.55, -2.09, -2.42, -2.43, -2.44, -2.46], "images_eV": [-0.36, -0.32, -0.21, -0.12, -0.12, 0.03, 0.28, 0.03, 0.01], "images_cell_moment_muB": [0, 0, 0, 0, 0, 0, 0, 0, 0]}, {"minimum_eV": 0.0, "height_A": -2.46, "nearest_neighbours_A": {"S": [2.29, 2.3, 2.45]}}], "crosses_this_far_from_the_axis_A": 0.0, "higher_paths_tops_eV": [0.65, 0.82]}, "structures": {"about": "Cartesian positions in Å, from rev-vdW-DF2, of the guest and of 24 of the sheet's atoms about its way.", "cell": [[13.302, 0.0, 0.0], [-6.651, 11.52, 0.0], [0.0, 0.0, 17.0]], "empty": ["S 1.64 -0.95 1.35", "S 1.39 -0.86 -0.76", "Ta -1.85 3.03 -0.14", "S -0.05 1.65 0.78", "S 0.00 1.89 -1.33", "Ta 1.71 -3.12 0.14", "S 3.33 -3.81 -1.53", "Ta 3.54 0.04 0.10", "S 4.96 -0.98 -1.55", "Ta 1.81 3.04 -0.10", "S 3.31 1.97 1.58", "S 3.36 1.88 -1.58", "S -4.95 -0.94 1.52", "S -5.04 -0.95 -1.57", "S -3.35 -3.88 1.56", "S -3.30 -3.82 -1.52", "Ta -3.27 -0.07 -0.10", "S -1.78 -1.04 1.64", "S -1.80 -1.02 -1.65", "S -3.28 1.90 1.48", "S -3.36 1.91 -1.67", "Ta -1.69 -2.81 0.10", "S -0.03 -3.86 1.66", "S 0.01 -3.79 -1.48"], "landing_from_above": ["Li 0.00 -0.18 2.60", "S 1.89 -1.09 1.67", "S 1.78 -1.01 -1.71", "Ta -1.80 3.01 0.15", "S 0.00 2.07 1.64", "S 0.00 1.35 -0.35", "Ta 1.73 -2.75 -0.12", "S 3.34 -3.90 -1.61", "Ta 3.30 -0.08 -0.02", "S 4.99 -0.92 -1.63", "Ta 1.80 3.00 0.15", "S 3.36 1.89 1.61", "S 3.25 1.92 -1.52", "S -5.03 -0.93 1.50", "S -5.00 -0.92 -1.63", "S -3.33 -3.85 1.46", "S -3.34 -3.90 -1.61", "Ta -3.28 -0.09 -0.03", "S -1.89 -1.09 1.67", "S -1.78 -1.01 -1.71", "S -3.36 1.88 1.61", "S -3.24 1.92 -1.53", "Ta -1.73 -2.76 -0.12", "S 0.00 -3.75 1.42", "S 0.00 -3.80 -1.62"], "deepest_minimum": ["Li 0.00 0.00 0.00", "S 1.75 -1.01 1.65", "S 1.75 -1.01 -1.65", "Ta -1.54 2.86 0.00", "S 0.00 2.03 1.65", "S 0.00 2.02 -1.64", "Ta 1.71 -2.78 -0.01", "S 3.32 -3.86 -1.57", "Ta 3.26 -0.09 0.00", "S 5.00 -0.95 -1.56", "Ta 1.58 2.87 0.01", "S 3.30 1.90 1.54", "S 3.30 1.90 -1.53", "S -5.01 -0.95 1.56", "S -5.01 -0.95 -1.56", "S -3.32 -3.87 1.56", "S -3.32 -3.87 -1.57", "Ta -3.25 -0.09 0.00", "S -1.75 -1.01 1.64", "S -1.76 -1.02 -1.65", "S -3.31 1.91 1.52", "S -3.31 1.91 -1.52", "Ta -1.70 -2.81 -0.01", "S 0.00 -3.81 1.53", "S 0.00 -3.81 -1.54"], "top_of_the_path": ["Li 0.02 -0.15 2.49", "S 1.99 -1.14 1.86", "S 1.69 -0.97 -1.52", "Ta -1.79 2.95 -0.09", "S 0.03 1.90 1.30", "S -0.03 1.82 -1.21", "Ta 1.74 -2.74 0.05", "S 3.30 -3.85 -1.53", "Ta 3.30 -0.10 0.05", "S 4.98 -0.93 -1.57", "Ta 1.80 2.96 0.01", "S 3.33 1.90 1.59", "S 3.31 1.87 -1.55", "S -5.02 -0.93 1.54", "S -5.02 -0.93 -1.60", "S -3.35 -3.89 1.52", "S -3.31 -3.87 -1.55", "Ta -3.30 -0.09 -0.04", "S -1.94 -1.09 1.76", "S -1.74 -0.99 -1.61", "S -3.30 1.90 1.51", "S -3.35 1.89 -1.62", "Ta -1.73 -2.74 0.02", "S -0.01 -3.79 1.55", "S 0.01 -3.76 -1.48"]}, "run_times": ["relaxation with rev-vdW-DF2 in our DFT code (3 atoms): 9 s on 8 vCPUs (AMD EPYC).", "starting structures, relaxed by the learned potential PET-MAD-S 1.6 (47 atoms): 48 s on 4 vCPUs (AMD EPYC).", "rev-vdW-DF2 relaxations in our DFT code, with searches for lower electronic states, 30 runs (47 to 48 atoms): 83 to 239 s each on 16 vCPUs (AMD EPYC, Intel Xeon).", "a search for resting places and paths, by the learned potential PET-MAD-S 1.6 (48 atoms): 619 s on 8 vCPUs (AMD EPYC).", "rev-vdW-DF2 climbing elastic band in our DFT code, with a search for lower electronic states at its top, 4 runs (48 atoms): 391 to 565 s each on 16 vCPUs (AMD EPYC).", "single points in our DFT code, with searches for lower electronic states, by rev-vdW-DF2, r²SCAN+rVV10, RPBE, 5 runs (1 to 48 atoms): 37 to 1,038 s each on 16 vCPUs (AMD EPYC, Intel Xeon).", "single points in our DFT code, with searches for lower electronic states, by rev-vdW-DF2 (47 atoms): 128 s on 16 vCPUs (AMD EPYC).", "rev-vdW-DF2 relaxation of the solid metal in our DFT code (1 atoms): 13 s on 8 vCPUs (Intel Xeon)."]}